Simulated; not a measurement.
{"formula": "LaIn3", "space_group": "Pm-3m", "property": "relaxed structure and ground state", "method": {"name": "r²SCAN+D3", "program": "dft", "in_general": "The crystal is relaxed with density functional theory in a plane-wave PAW code, using r²SCAN+D3, with spin. That is r²SCAN, a meta-GGA functional, with the D3(BJ) correction for dispersion forces. DFT starts from a learned potential's guess (PET-MAD or PET-OMat) where that lies near the starting structure, and from the starting structure too where the guess goes far. A few collinear magnetic orders are tried wherever a moment survives, and the relaxation keeps the starting symmetry unless such an order lowers it. All this is at 0 K, for perfectly ordered crystals, without zero-point energy, spin–orbit coupling or a Hubbard U. D3 adds an attraction between pairs of atoms, whose strength goes by their elements and their numbers of neighbours. It is used with Becke–Johnson damping and without its three-body term. D4 has one, but its pair terms differ too, since they depend on charges and have other fitted numbers. In the binding between layers, chains or molecules, that difference outweighed the triples in about half of 38 crystals that we compared. For some elements the pairs' strength can change abruptly with the number of neighbours, which put steps of up to 75 meV per atom in the energies of their measured crystals as we scaled the cells. Such steps turned up with Cr, Mn, Fe, Co, Ni, Ge, Mo, Tc, Ru, Pd, In, Sn, W, Re, Tl and Pb, though seldom with some of them."}, "notes": ["The dispersion term of r²SCAN+D3 can change abruptly with an atom's number of neighbours. As we scaled measured crystals' cells, this put steps of up to 5 meV per atom in the energies of some with In. We didn't check this crystal or its elements' references for such a step. One could make its cell and energy wrong."], "values": {"volume_Å3_per_atom": 26.54, "density_g_per_cm3": 7.56, "formation_energy_eV_per_atom": -0.6, "band_gap_eV": 0.0, "magnetic_order": "none"}, "structure": {"cell": {"a": 4.735}, "sites": [["La", "1a", 0, 0, 0], ["In", "3c", 0, 0.5, 0.5]], "relaxed_in": "r²SCAN+D3", "starting_structure": "a calculated one from the Materials Project", "before_relaxation": {"space_group": "Pm-3m", "cell": {"a": 4.774}, "sites": [["La", "1a", 0, 0, 0], ["In", "3c", 0, 0.5, 0.5]]}}, "notes_on_the_results": {"notes": ["Relaxed LaIn₃: space group Pm-3m, 4 atoms in the primitive cell, 26.54 Å³ per atom, 7.56 g/cm³", "Neighbours: La has 12 In at 3.35 Å [cuboctahedron]. In has 4 La at 3.35 Å and 8 In at 3.35 Å [cuboctahedron].", "Formation energy: −0.600 eV per atom, from double hcp La (space group P6_3/mmc) and fcc In (space group Fm-3m, not its usual form).", "Magnetism: no moments. No lower state came from starting with parallel or opposed spins.", "Band gap (r²SCAN+D3): none, so it is a metal. The density of states at the Fermi level, averaged over about 0.1 eV, is 0.57 per eV per atom."]}, "run_times": {"this_calculation": ["r²SCAN+D3 single point, 8 runs: from 3 s (4 atoms, 500 k-points, light settings) to 7 s (8 atoms, 250 k-points, spin-polarised, light settings) on 4 vCPUs, summing to 43 s.", "r²SCAN+D3 relaxation, 2 runs (4 atoms): 8 s (500 k-points, 2 steps) and 15 s (2,048 k-points, 4 steps) on 4 vCPUs.", "r²SCAN+D3 single point with band energies (4 atoms, 500 k-points, bands at 85 k-points): 5 s on 4 vCPUs (AMD EPYC).", "s-dftd3, D3 dispersion energies at several volumes (4 atoms): 1 s on 4 vCPUs (Intel Xeon).", "Together these used 4.8 vCPU-minutes."]}}